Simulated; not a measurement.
{"material": "amorphous Ge₃₈As₃₂S₃₀", "nominal_atomic_percent": {"As": 32.0, "Ge": 38.0, "S": 30.0}, "how_its_cells_were_made": "A learned potential (a NEP) cooled 6 melts of about 100 atoms (starting temperature 1200 K) at 0.7 K/ps, under 0.3 GPa, and another, PET-MAD, annealed them. VASP, in r²SCAN+rVV10 without spin, then relaxed each glass's atoms and volume at 0 K. The melts were cooled under a load, which was chosen to bring six trial glasses near their measured densities. So fast a quench leaves more disorder than a real glass has, and the composition may really crystallise or unmix.", "cell": "Number 5 of 6. One cell's values scatter about the glass's.", "atoms_in_the_cell": {"As": 32, "Ge": 38, "S": 30}, "structure": {"method": "A learned potential's quench, last relaxed in r²SCAN+rVV10 by our DFT code.", "cubic_cell_side_angstrom": 13.387, "positions_angstrom": {"As": [[5.81, 6.67, 1.35], [10.35, 11.5, 3.05], [9.18, 7.38, 10.39], [12.69, 3.43, 3.93], [11.4, 0.25, 3.59], [11.15, 8.87, 9.91], [8.75, 0.0, 6.55], [7.52, 10.42, 8.57], [8.42, 8.74, 2.42], [11.84, 8.04, 7.72], [3.91, 6.7, 8.6], [6.1, 8.21, 3.25], [10.78, 5.54, 10.58], [7.02, 6.36, 4.59], [1.57, 6.53, 8.03], [3.96, 11.2, 2.2], [0.75, 8.83, 8.31], [4.86, 12.37, 6.8], [11.76, 5.58, 8.25], [5.05, 10.63, 8.53], [8.37, 2.47, 6.59], [7.97, 10.21, 6.16], [7.32, 12.54, 3.76], [8.29, 6.63, 1.08], [0.81, 10.69, 2.26], [12.39, 7.23, 11.4], [3.4, 9.66, 0.36], [5.93, 2.45, 6.0], [11.08, 9.9, 4.86], [0.2, 3.66, 6.19], [8.21, 12.83, 8.93], [5.89, 10.98, 5.03]], "Ge": [[2.42, 11.88, 6.52], [2.63, 2.75, 5.58], [12.48, 5.71, 3.09], [6.94, 2.35, 12.72], [5.33, 4.47, 4.56], [9.34, 3.65, 12.32], [2.87, 3.56, 10.18], [3.16, 13.19, 0.88], [6.28, 1.31, 3.89], [9.88, 11.88, 12.12], [7.11, 7.92, 6.54], [1.57, 9.61, 6.08], [4.64, 3.74, 2.1], [12.44, 1.84, 7.57], [5.52, 0.37, 0.06], [4.81, 8.48, 7.21], [4.6, 5.4, 10.82], [1.0, 0.96, 8.96], [8.14, 3.22, 9.07], [4.64, 0.58, 9.93], [11.2, 1.1, 0.36], [1.63, 2.91, 3.19], [11.27, 0.07, 6.11], [7.39, 10.09, 0.65], [8.3, 6.58, 8.23], [0.37, 12.84, 3.36], [13.38, 7.66, 0.61], [10.37, 1.6, 9.39], [0.96, 6.13, 10.4], [0.97, 1.06, 11.63], [3.51, 11.0, 11.54], [6.24, 12.01, 1.63], [11.92, 10.66, 1.35], [0.04, 9.31, 4.15], [3.4, 8.39, 10.48], [9.46, 2.9, 3.3], [5.56, 8.67, 13.32], [8.95, 5.43, 3.19]], "S": [[11.92, 11.3, 6.46], [5.42, 4.03, 13.33], [10.68, 6.67, 4.0], [1.58, 0.11, 5.17], [4.32, 1.53, 2.82], [10.34, 3.2, 1.09], [2.68, 6.5, 11.87], [6.27, 2.31, 10.38], [5.55, 12.41, 11.61], [11.26, 8.58, 1.08], [11.11, 2.24, 11.52], [12.03, 11.55, 12.63], [3.44, 8.52, 5.43], [2.5, 4.32, 1.65], [10.26, 12.27, 9.87], [1.85, 12.33, 12.54], [1.68, 12.21, 8.62], [9.87, 5.37, 7.13], [3.38, 5.04, 5.4], [2.8, 2.31, 8.28], [6.73, 5.01, 8.51], [12.57, 5.5, 0.88], [5.66, 8.26, 11.12], [0.64, 3.93, 10.62], [9.07, 0.03, 0.07], [0.73, 7.26, 3.43], [1.19, 0.95, 1.76], [8.55, 10.14, 12.1], [7.42, 2.44, 2.34], [3.22, 1.8, 11.61]]}}, "density": {"method": "The volume that VASP's r²SCAN+rVV10 gave after the learned potential's quench.", "known_error": "It was about 4% under the measured density in 32 chalcogenide glasses and films.", "g_per_cm3": 4.24}, "thermal_conductivity": {"method": "Calculated by the harmonic theory of Allen and Feldman, in r²SCAN+rVV10 without spin, by our plane-wave PAW DFT code. That relaxed the cell's atoms again at its volume, to 0.003 eV/Å, and found its force constants by perturbation theory, at 300 eV and Γ. They were interpolated to 4×4×4 wavevectors, with the long-ranged forces of the Born charges. A mode's diffusivity sums its couplings to the others by the heat flux, and we gave that sum's delta function a Gaussian's standard deviation of 0.56 meV, which is four spacings of the lower half of the modes. The modes have Bose–Einstein statistics, and the structure is frozen at every temperature. Anharmonicity, the long free paths of sound waves, any electrons' heat and a film's interfaces are left out.", "known_error": "It usually reads low, and it failed its check on changes. For about 35 chalcogenide glasses and films at room temperature, it gave a median of about 0.75 of the measured value, and 0.6 to 1.15 for eight in ten. Most bulk selenides read about 0.7, as did Ge₂Sb₂Te₅, the best-measured film, while one laboratory's films and two Te-rich glasses mostly read high. It followed the changes among bulk Ge–Ga–Se glasses, but among like tellurides it did worse than assuming none. Other temperatures are unchecked, and many such glasses soften or crystallise below 600 K.", "at_300_k_w_per_m_k": 0.242, "along_x_y_and_z_at_300_k_w_per_m_k": [0.228, 0.27, 0.227], "by_temperature_w_per_m_k": {"100 K": 0.206, "150 K": 0.226, "200 K": 0.235, "250 K": 0.239, "300 K": 0.242, "400 K": 0.244, "500 K": 0.246, "600 K": 0.246}}, "dielectric_response": {"method": "Perturbation theory in r²SCAN+rVV10 by our DFT code, on one shifted k-point, with the ions' part from the harmonic modes at Γ. One soft mode can dominate that part in a cell.", "known_error": "These weren't checked against measurements, and defect levels in a quenched cell's gap can inflate them. In 99 chalcogenide cells the electronic constant was a median 6% above that of a method in VASP, and the static one 9%. In this cell, the program warned that the k-points may be too few for this response.", "electronic_dielectric_constant": 12.8, "static_dielectric_constant": 25.4, "mean_born_charges_e": {"As": -0.3, "Ge": 2.01, "S": -2.23}}, "run_times": ["r²SCAN+rVV10 relaxation, perturbation theory with a field and Allen–Feldman sums in our DFT code (100 atoms): 454 s on 16 vCPUs (AMD EPYC)."]}